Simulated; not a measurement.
{"formula": "Ni2MnIn", "space_group": "I4/mmm", "property": "electric field gradients and quadrupole couplings", "method": {"name": "r²SCAN", "program": "our DFT code", "known_error": "In our tests on 74 crystals, none a known magnet or with a U, 83 quadrupole couplings lay typically 10% from the measured ones, but small ones can be far off, and in four salts with nearly degenerate d orbitals Fe's Mössbauer splittings were mostly 1.6 to 3 times too large."}, "notes": ["The gradients are for atoms at rest. Vzz is the tensor's principal value of largest size. A coupling is the size of eQVzz/h, for the isotope's tabulated quadrupole moment Q (Stone, IAEA, INDC(NDS)-0833, 2021).", "Spin–orbit coupling is left out, which can move the gradients at and beside In. In our tests it moved some heavy elements' by next to nothing, and Bi's in Bi₂Se₃ by over half.", "The gradient at Ni is less sure than the known error says. In our repeats of gradients over 0.3 × 10²¹ V/m² that passed our other checks, our DFT code's and VASP's sizes differed by over a quarter at 17 of 48 sites of Ni and 12 of 44 of Ir, against 4% of all others.", "The gradients are those of the magnetic state, whose order, uneven filling of the orbitals or slight distortion can give a site a gradient or an asymmetry that the structure's symmetry forbids. Where it makes a site's atoms differ, the largest is given. An NQR line leaves out the hyperfine field of that order, which would split it.", "The remaining notes are on the crystal's structure and ground state.", "r²SCAN can give a metal moments that are too large, or that the real one lacks, and can choose the wrong order."], "caution": "Some of these results are doubtful; see the notes after them.", "values": {"sites": {"Ni": {"Vzz_1e21_V_per_m2": -2.45, "asymmetry": 0.0, "isotope": "61Ni", "quadrupole_coupling_size_MHz": 9.61, "highest_NQR_line_MHz": 4.81}, "Mn": {"Vzz_1e21_V_per_m2": -0.08, "asymmetry": 0.0, "isotope": "55Mn", "quadrupole_coupling_size_MHz": 0.604, "highest_NQR_line_MHz": 0.181}, "In": {"Vzz_1e21_V_per_m2": 0.92, "asymmetry": 0.0, "Vzz_axis": "along c", "isotope": "115In", "quadrupole_coupling_size_MHz": 17.1, "highest_NQR_line_MHz": 2.85}}}, "structure": {"cell": {"a": 4.117, "c": 6.463}, "sites": [["Ni", "4d", 0, 0.5, 0.25], ["Mn", "2a", 0, 0, 0], ["In", "2b", 0, 0, 0.5]], "relaxed_in": "r²SCAN", "starting_structure": "a calculated one from the Alexandria database"}, "ground_state": {"method": "r²SCAN", "program": "our DFT code", "energy_above_hull_meV_per_atom": 44, "magnetic_order": "ferromagnetic"}, "notes_on_the_results": {"notes": ["By Löwdin's projections, In's p orbital along the axis of Vzz holds 0.99 electrons, and the two across it 0.98 each on average. These counts move charge from anions to cations, so they compare only between sites with like neighbours, and to about 0.03 electron. In our tests an imbalance of under 0.2 electron followed the gradient poorly.", "At Ni and Mn, a coarser mesh of k-points may change the gradient by up to a quarter, or by 0.04 × 10²¹ V/m² where it is small."]}, "run_times": {"this_property": ["Our DFT code, r²SCAN single point with electric field gradients, 2 runs (4 atoms, spin-polarised): 55 s (20×20×20 k-mesh) and 89 s (27×27×27 k-mesh) on 16 vCPUs (AMD EPYC).", "Our DFT code, r²SCAN single point (4 atoms, 16×16×16 k-mesh, spin-polarised): 82 s on 4 vCPUs (AMD EPYC).", "Together these used 44 vCPU-minutes."]}}